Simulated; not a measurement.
{"material": "MoSSe (S–Mo–Se from the bottom) on MoSSe (Se–Mo–S from the bottom), parallel, at +2% biaxial strain", "series": ["MoSSe (S–Mo–Se from the bottom) on MoSSe (Se–Mo–S from the bottom), parallel: the biaxial strain changes"], "method": "Plane-wave PAW DFT in VASP, with static nuclei and a dipole correction, for a free-standing stack. It's relaxed in r²SCAN+rVV10 at 380 eV and 12×12 k-points, and again in each of rev-vdW-DF2, optB86b-vdW and LDA, on that method's own lattice. The lattice is the lone layer's, with the stated strain (positive is tensile). HSE06-D3(BJ) gives single points on the r²SCAN+rVV10 structures, at 350 eV and 9×9 k-points. Levels are generalised Kohn–Sham ones, on the mesh and the lines of symmetry, or for HSE06 on its mesh and at the main method's edges and valleys. Spin–orbit coupling is left out unless it's named, and starts with spin were tried in r²SCAN+rVV10. Each layer's type of structure is assumed, and it may never have been made in that form. The whole upper layer is shifted along the cell's long diagonal, and at each shift only its mean place in the plane is held. Each stacking keeps its symmetry, which in the hollows is threefold. Barriers and stresses are read from a Fourier series through those energies and slopes. Real bilayers switch by moving their walls, so the barrier gives no coercive field. The FFT grids are set by hand, so that compared runs share them, and VASP warns wherever one is under its accurate size.", "definitions": "In the eclipsed stacking the facing anions lie over each other, and the hollow ones are a third and two thirds of the cell's long diagonal from it. A stacking's letters are its planes' sites from the bottom, with capitals for the anions and a space between layers. Two layers are parallel if the sites run the same way from the first plane of each to its second. The binding energy is against the layers alone on the same lattice, per area of one interface, and a spacing is between the facing planes of atoms. The potential's step is the electrostatic potential in the vacuum above less that below, and so is positive where the dipole points up. An electron's vacuum level is that much higher below than above. The polarisation is the dipole per area, which is ε₀ times the step. The moved electrons are those that cross the middle of a gap as the layers are put together.", "known_errors": ["Against measurements, r²SCAN+rVV10's mean absolute error, as a share of their mean, is 16% for the steps of BN's and four dichalcogenides' parallel stacks of 2 to 6 layers (chiefly Wang et al., arXiv:2108.07659, and Cao et al., arXiv:2407.20303; 14 values, mostly too low; 18% in changes between like cases, with 13 of 16 the right way; mark met); 2.8% for a BN bilayer's steps up to 1.7 GPa (arXiv:2609.30491; 5 values, mostly too high; 13% in changes between like cases, with 10 of 10 the right way; mark met); 6% for the splittings at K between the layers of WSe₂ (2 values; 36% in changes between like cases, with 1 of 1 the right way; mark met); 7% for bilayers' shear modes (10 values, mostly too low; 29% in changes between like cases, with 4 of 4 the right way; mark met); 6% for their breathing modes (7 values, mostly too low; 48% in changes between like cases, with 5 of 5 the right way; mark met); 51% for a shear wall's width in WS₂ (Weston et al., arXiv:1911.12664, who don't define it; 1 value, too high; mark missed); 0.3% for hexagonal layers' lattice constants, against their bulk crystals' (11 values, mostly too high; 2.2% in changes between like cases, with 53 of 53 the right way; mark met); 1.6% for the distances between layers' middles, against their bulk crystals' (13 values, mostly too high; 3.4% in changes between like cases, with 67 of 67 the right way; mark met). The marks are our own, and were set beforehand.", "Barriers and binding energies weren't checked against measurements. In an early sample of these bilayers, the bridge's energy differs from the RPA's by 6% (40 cases, and 30% at worst) in r²SCAN+rVV10, and by 77% (40 cases, mostly above, and 124% at worst) in HSE06-D3(BJ). Neither the RPA nor HSE06-D3(BJ) has its own spacings, on which that energy depends steeply.", "The LDA has no long-range dispersion. Its binding energies in an early sample of bilayers differ from r²SCAN+rVV10's by 34% (144 cases, mostly below, and 50% at worst).", "In an early sample, Quantum ESPRESSO differs from VASP by 7% (47 cases, mostly below, and at worst −9.9 against +1.9 mV) in the step, and 11% (56 cases, mostly below, and 18% at worst) in the bridge's energy. Each such percentage is the sum of the differences' sizes over the sum of the values'. A later case can differ by more than the sample's worst.", "A Janus layer's own step differs between the codes through Quantum ESPRESSO's potentials, which were made for PBE. In one MoSSe layer its step is 11% under VASP's with PseudoDojo's and 5% over with SG15's, while harder potentials move VASP's by under 2%.", "Band edges and gaps weren't checked against measurements. These methods' gaps, HSE06's included, are usually under a free layer's quasiparticle gap."], "layers_from_the_bottom": [{"layer": "MoSSe (Se–Mo–S from the bottom)", "structure": "trigonal prismatic (H)", "r²SCAN+rVV10": {"own_lattice_constant_A": 3.236, "strain_percent": 2.0, "size_of_its_own_step_V": 0.723}}, {"layer": "MoSSe (S–Mo–Se from the bottom)", "structure": "trigonal prismatic (H)", "r²SCAN+rVV10": {"own_lattice_constant_A": 3.236, "strain_percent": 2.0, "size_of_its_own_step_V": 0.723}}], "symmetry": "The two hollow stackings are each other's mirror images, with the same energy and opposite dipoles. So only the first is listed, and the bridge and the eclipsed stacking have no vertical dipole.", "lattice_constant_A": {"r²SCAN+rVV10": 3.3, "rev-vdW-DF2": 3.292, "optB86b-vdW": 3.29, "LDA": 3.245}, "binding_energy_in_the_lower_hollow_meV_per_A2": {"r²SCAN+rVV10": 21.21, "LDA": 13.78}, "stackings": {"first hollow": {"sites": "AbA BcB", "spacing_A": {"r²SCAN+rVV10": 3.04, "rev-vdW-DF2": 2.945, "optB86b-vdW": 2.965, "LDA": 2.81}, "potential's_step_mV": {"r²SCAN+rVV10": -70.0, "rev-vdW-DF2": -80.8, "optB86b-vdW": -76.7, "LDA": -107.9, "HSE06-D3(BJ)": -64.4}, "upward_force_left_on_the_upper_layer_eV_per_A_per_cell": {"HSE06-D3(BJ)": -0.122}, "electrons_moved_up_1e12_per_cm2": {"r²SCAN+rVV10": [2.27]}, "rise_of_the_mean_potential_at_the_atoms_between_the_layers_mV": {"r²SCAN+rVV10": -69.0, "rev-vdW-DF2": -79.5, "rev-vdW-DF2 with spin–orbit coupling": -79.5, "optB86b-vdW": -75.4, "LDA": -105.8, "HSE06": -63.8}, "shear_mode_of_rigid_layers_per_cm": {"r²SCAN+rVV10": 19.4, "rev-vdW-DF2": 20.7, "optB86b-vdW": 20.2, "LDA": 23.5}, "breathing_mode_of_rigid_layers_per_cm": {"r²SCAN+rVV10": 32.9, "rev-vdW-DF2": 34.5, "optB86b-vdW": 33.6, "LDA": 36.2}, "gap_eV": {"r²SCAN+rVV10": 0.607, "rev-vdW-DF2": 0.562, "rev-vdW-DF2 with spin–orbit coupling": 0.552, "optB86b-vdW": 0.594, "LDA": 0.492, "HSE06": 0.978}, "valence_and_conduction_edges_against_the_vacuum_above_eV": {"r²SCAN+rVV10": [-4.828, -4.221], "rev-vdW-DF2": [-4.797, -4.235], "rev-vdW-DF2 with spin–orbit coupling": [-4.791, -4.239], "optB86b-vdW": [-4.766, -4.172], "LDA": [-4.688, -4.196], "HSE06": [-5.028, -4.05]}, "their_places": {"r²SCAN+rVV10": ["Γ, with 47% and 53% on the layers from the bottom", "K, with 100% and 0% on the layers from the bottom"], "rev-vdW-DF2 with spin–orbit coupling": ["Γ, with 46% and 54% on the layers from the bottom", "K, with 100% and 0% on the layers from the bottom"], "HSE06": ["Γ, with 47% and 53% on the layers from the bottom", "K, with 100% and 0% on the layers from the bottom"]}, "splitting_of_the_top_two_filled_levels_at_K_meV": {"r²SCAN+rVV10": 72.0, "rev-vdW-DF2": 84.0, "rev-vdW-DF2 with spin–orbit coupling": 84.0, "optB86b-vdW": 80.0, "LDA": 114.0, "HSE06": 67.0}}, "bridge": {"sites": "midway between the hollows", "energy_over_the_first_hollow_meV_per_cell": {"r²SCAN+rVV10": 17.08, "LDA": 22.56, "HSE06-D3(BJ)": 27.0}, "spacing_A": {"r²SCAN+rVV10": 3.147, "LDA": 2.951}, "upward_force_left_on_the_upper_layer_eV_per_A_per_cell": {"HSE06-D3(BJ)": -0.112}}, "eclipsed": {"sites": "AbA AbA", "energy_over_the_first_hollow_meV_per_cell": {"r²SCAN+rVV10": 79.84, "optB86b-vdW": 81.58, "LDA": 84.04, "HSE06-D3(BJ)": 131.85}, "spacing_A": {"r²SCAN+rVV10": 3.701, "rev-vdW-DF2": 3.617, "optB86b-vdW": 3.624, "LDA": 3.622}, "upward_force_left_on_the_upper_layer_eV_per_A_per_cell": {"HSE06-D3(BJ)": -0.088}}}, "sliding_between_the_hollows": {"change_in_the_step_from_the_first_to_the_second_mV": {"r²SCAN+rVV10": 140.0, "rev-vdW-DF2": 161.6, "optB86b-vdW": 153.3, "LDA": 215.7, "HSE06-D3(BJ)": 128.8}, "half_the_change_in_polarisation_pC_per_m": {"r²SCAN+rVV10": 0.62, "rev-vdW-DF2": 0.715, "optB86b-vdW": 0.679, "LDA": 0.955, "HSE06-D3(BJ)": 0.57}, "methods_agree_on_that_change's_sign": "yes", "barrier_from_the_lower_hollow_meV_per_cell": {"r²SCAN+rVV10": 17.08, "LDA": 22.56}, "barrier_from_the_lower_hollow_meV_per_A2": {"r²SCAN+rVV10": 1.811, "LDA": 2.474}, "largest_shear_stress_out_of_the_lower_hollow_MPa": {"r²SCAN+rVV10": 479.0, "optB86b-vdW": 512.0, "LDA": 675.0}}, "lone_wall_between_opposite_domains": {"model": "These are worked out from each method's sliding curve and the layer's stiffness, by the continuum Frenkel–Kontorova model of two flat sheets that share the strain, and not from a cell with a wall in it. A shear wall runs along the slip, and a tensile one across it. The width is the slip over its steepest gradient.", "layer's_C11_and_C12_N_per_m": {"r²SCAN+rVV10": [114.5, 28.1], "rev-vdW-DF2": [108.7, 25.1], "optB86b-vdW": [109.5, 25.3], "LDA": [116.5, 26.4]}, "shear_wall's_energy_eV_per_nm": {"r²SCAN+rVV10": 0.888, "rev-vdW-DF2": 0.921, "optB86b-vdW": 0.904, "LDA": 1.052}, "shear_wall's_width_nm": {"r²SCAN+rVV10": 3.68, "rev-vdW-DF2": 3.42, "optB86b-vdW": 3.51, "LDA": 3.16}, "tensile_wall's_energy_eV_per_nm": {"r²SCAN+rVV10": 1.445, "rev-vdW-DF2": 1.486, "optB86b-vdW": 1.457, "LDA": 1.692}, "tensile_wall's_width_nm": {"r²SCAN+rVV10": 5.99, "rev-vdW-DF2": 5.52, "optB86b-vdW": 5.66, "LDA": 5.08}}, "r²SCAN+rVV10_along_the_long_diagonal": {"shift_from_the_eclipsed_stacking_A": [0.0, 0.953, 1.905, 2.382, 2.858], "energy_meV_per_cell": [79.84, 51.33, 0.0, 9.7, 17.08], "spacing_A": [3.701, 3.419, 3.04, 3.098, 3.147], "potential's_step_mV": [0.0, -11.6, -70.0, -45.6, 0.0]}, "r²SCAN+rVV10_structure_in_the_first_hollow": {"cell_A": [[2.8581, -1.6501, 0.0], [2.8581, 1.6501, 0.0], [0.0, 0.0, 24.0]], "fractional_positions": {"Se": "0.0000 0.0000 0.3043; 0.3333 0.3333 0.6957", "Mo": "0.3333 0.3333 0.3739; 0.6667 0.6667 0.6260", "S": "0.0000 0.0000 0.4367; 0.3333 0.3333 0.5633"}}, "run_times": ["r²SCAN+rVV10 relaxation in VASP, 8 runs (3 to 6 atoms): 48 to 282 s each on 8 vCPUs (AMD EPYC).", "r²SCAN+rVV10 relaxation in VASP, 4 runs (6 atoms): 155 to 312 s each on 16 vCPUs (AMD EPYC).", "r²SCAN+rVV10 single point and bands in VASP (6 atoms): 154 s on 16 vCPUs (AMD EPYC).", "r²SCAN+rVV10 single points in VASP (6 atoms): 447 s on 8 vCPUs (AMD EPYC).", "rev-vdW-DF2 relaxation in VASP, 10 runs (3 to 6 atoms): 24 to 245 s each on 8 vCPUs (AMD EPYC, Intel Xeon).", "rev-vdW-DF2 single point and bands in VASP (6 atoms): 103 s on 8 vCPUs (AMD EPYC).", "rev-vdW-DF2 single point and bands with spin–orbit coupling in VASP (6 atoms): 241 s on 16 vCPUs (Intel Xeon).", "rev-vdW-DF2 single points in VASP (6 atoms): 185 s on 8 vCPUs (AMD EPYC).", "optB86b-vdW relaxation in VASP, 10 runs (3 to 6 atoms): 31 to 328 s each on 8 vCPUs (AMD EPYC).", "optB86b-vdW single point and bands in VASP (6 atoms): 76 s on 8 vCPUs (AMD EPYC).", "optB86b-vdW single points in VASP (6 atoms): 193 s on 8 vCPUs (AMD EPYC).", "LDA relaxation in VASP, 10 runs (3 to 6 atoms): 28 to 249 s each on 8 vCPUs (AMD EPYC, Intel Xeon).", "LDA single point and bands in VASP (6 atoms): 75 s on 8 vCPUs (Intel Xeon).", "LDA single points in VASP (6 atoms): 203 s on 8 vCPUs (AMD EPYC).", "HSE06-D3(BJ) single point in VASP, 3 runs (6 atoms): 436 to 1,246 s each on 32 vCPUs (AMD EPYC).", "r²SCAN+rVV10 single points with spin in VASP (6 atoms): 535 s on 8 vCPUs (AMD EPYC).", "r²SCAN+rVV10 single points of the layers, together and alone, in VASP (6 atoms): 268 s on 8 vCPUs (AMD EPYC)."]}